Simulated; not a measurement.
{"formula": "Zr4CoC2", "space_group": "Cmcm", "property": "plasma frequency and Fermi velocity", "method": {"name": "r²SCAN", "program": "The DFT code and BoltzTraP2 26.3.1", "known_error": "In our tests on 28 metals, its plasma frequencies missed the measured ones by 13% in the median and were mostly too high, most of all in the magnets Fe and FeSn, at 1.7 and 2.6 times the measured."}, "notes": ["BoltzTraP2 interpolated the bands from 599 irreducible k-points. The sums over the Fermi surface are at 300 K, without spin–orbit coupling. The plasma frequency is Drude's, unscreened. All electrons are taken to have one mean free path λ, which isn't calculated. Correlations that make electrons heavier are left out.", "These are the figures of the magnetic order that is given, and can change much with that order.", "The remaining notes are on the crystal's structure and ground state.", "r²SCAN puts the magnetic metals Cr, Fe and Co too low in energy beside many of their compounds, so one that has been made can seem unstable, most of all where that element is among its competing phases."], "caution": "The crystal's structure or ground state is in some doubt; see the notes after the results.", "values": {"plasma_frequency_eV": 2.25, "rms_fermi_velocity_1e5_m_per_s": 2.85, "resistivity_times_mean_free_path_1e-16_ohm_m2": 30.9, "lowest_plasma_frequency_eV": 1.45, "highest_plasma_frequency_eV": 3.21, "resistivity_times_mean_free_path_along_best_axis_1e-16_ohm_m2": 17.0, "resistivity_times_mean_free_path_along_worst_axis_1e-16_ohm_m2": 61.6}, "structure": {"cell": {"a": 3.33, "b": 11.128, "c": 11.88}, "sites": [["Zr", "4a", 0, 0, 0], ["Zr", "4c", 0, 0.4398, 0.25], ["Zr", "8f", 0, 0.27, 0.6111], ["Co", "4c", 0, 0.1118, 0.25], ["C", "8f", 0, 0.3648, 0.0602]], "relaxed_in": "r²SCAN", "starting_structure": "a calculated one from the Alexandria database"}, "ground_state": {"method": "r²SCAN", "program": "dft", "energy_above_hull_meV_per_atom": 81, "magnetic_order": "antiferromagnetic"}, "notes_on_the_results": {"notes": ["The plasma frequency is 3.21 eV along a, 1.66 along c and 1.45 along b, with a root mean square of 2.25. On their own k-mesh, these sums have 0.37 states per eV and atom at the Fermi level.", "The resistivity times λ is 17.0 × 10⁻¹⁶ Ω m² along a, 45.2 along c and 61.6 along b, with a harmonic mean of 30.9.", "The remaining notes are on the crystal's structure and ground state.", "DFT often gives a metal weak moments that the real one lacks, so this one's may not be real."]}, "run_times": {"this_property": ["r²SCAN single point with band energies, 8 runs (28 atoms, 240 k-points, spin-polarised): from 86 s (bands at 44 k-points) to 4.6 min (bands at 320 k-points) on 16 vCPUs (AMD EPYC), summing to 24 min.", "BoltzTraP2, band interpolation and Boltzmann transport, 4 runs (28 atoms, 24 bands): from 6 s (44 irreducible k-points) to 11 s (599 irreducible k-points) on 4 vCPUs (AMD EPYC), summing to 30 s.", "Together these used 6.5 vCPU-hours."]}}